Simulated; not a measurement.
{"formula": "RuVSe4", "space_group": "Cm", "property": "a calculation that gave no result", "of": {"calculation": "magnetocrystalline anisotropy", "settings": {"functional": "r2SCAN", "self-consistent": false}}, "method": {"name": "magnetocrystalline anisotropy, for the crystal as relaxed in r²SCAN+rVV10", "program": "dft"}, "notes": ["The remaining notes are on the crystal's structure and ground state.", "r²SCAN+rVV10 can give a metal moments that are too large, or that the real one lacks, and can choose the wrong order."], "caution": "The crystal's structure or ground state is in some doubt; see the notes after the results.", "structure": {"cell": {"a": 12.977, "b": 3.299, "c": 5.835, "beta": 101.69}, "sites": [["Ru", "2a", 0, 0, 0], ["V", "2a", 0.4909, 0, 0.5992], ["Se", "2a", 0.1006, 0, 0.419], ["Se", "2a", 0.3897, 0, 0.1715], ["Se", "2a", 0.6325, 0, 0.9299], ["Se", "2a", 0.859, 0, 0.6469]], "relaxed_in": "r²SCAN+rVV10", "starting_structure": "a calculated one from the Alexandria database"}, "ground_state": {"method": "r²SCAN+rVV10", "program": "dft", "energy_above_hull_meV_per_atom": 80, "magnetic_order": "ferromagnetic", "kind_of_order_is_decided_in_this_method": false}, "notes_on_the_results": {"notes": ["The anisotropy is not settled, since the spins' response to spin–orbit coupling could not be solved.", "The remaining notes are on the crystal's structure and ground state.", "The magnetic order is undecided, since the lowest states are too close to rank with confidence.", "The ground state leaves out spin–orbit coupling, which is strong on Ru, and can change or remove the moments, and with them the order and any gap."]}, "run_times": {"this_calculation": ["r²SCAN single point with force-theorem magnetic anisotropy, stopped by an error (6 atoms, 384 k-points, spin-polarised): 73 s on 16 vCPUs (AMD EPYC)."]}}